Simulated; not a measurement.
{"formula": "Rh3PdPt4", "space_group": "I4/mmm", "property": "magnetic moments under pressure", "method": {"name": "r²SCAN, from cells of slightly less and more volume with the shape and atoms relaxed, at 0 K", "program": "dft", "known_error": "In our tests of r²SCAN on three strongly magnetic metals, the net moment's fall with pressure was within 12% of the measured one in two of them, but three times too small in YFe₂, and in 29 crystals whose d ln m/d ln V was 1 or more, another meta-GGA found no magnetic order in half, and typically differed by a factor of two in the rest."}, "notes": ["The values leave out spin–orbit coupling.", "The remaining notes are on the crystal's structure and ground state.", "The magnetic orders were compared without spin–orbit coupling, which is strong on Rh, and can change which is lowest.", "r²SCAN can give a metal moments that are too large, or that the real one lacks, and can choose the wrong order."], "structure": {"cell": {"a": 3.882, "c": 15.636}, "sites": [["Rh", "2a", 0, 0, 0], ["Rh", "4e", 0, 0, 0.2502], ["Pd", "2b", 0, 0, 0.5], ["Pt", "8g", 0, 0.5, 0.1263]], "relaxed_in": "r²SCAN", "starting_structure": "a calculated one from the Alexandria database"}, "values": {"log_moment_slope_with_log_volume": 5.69, "hydrostatic_bulk_modulus_GPa": 239}, "ground_state": {"method": "r²SCAN", "program": "dft", "energy_above_hull_meV_per_atom": 15, "magnetic_order": "ferromagnetic"}, "notes_on_the_results": {"notes": ["With 2% less and more volume (steps of 0.02 in ln V), and the shape and atoms relaxed, in the same magnetic order, the pressure changes by +5.13 and −4.44 GPa, which is a bulk modulus of 239 GPa. Each 1% of volume changes a by 0.33% and c by 0.35%.", "The integral of the spin density's size, which is 0.59 μB per atom, changes by −10.01% when squeezed and by +12.75% when stretched, so d ln m/d ln V is 5.69. The net moment changes by −0.428 and +0.545 μB per formula unit."]}, "run_times": {"this_property": ["r²SCAN relaxation in a fixed cell, 7 runs (8 atoms, 800 k-points, spin-polarised, 3 steps): 24 to 36 s each on 16 vCPUs (Intel Xeon), summing to 3.4 min."]}}